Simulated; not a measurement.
{"formula": "Cs3Lu2Cl9", "space_group": "R-3c", "property": "orbital make-up of the electronic states", "method": {"name": "r²SCAN+rVV10, with Löwdin's projections of the states", "program": "our DFT code", "known_error": "In our tests on 61 crystals, our DFT code and VASP agreed within 0.05 eV on a centre and 1 point on a share nine times in ten, but another choice of orbitals often changes a share by 10 to 60% of itself, and typically moves a centre by 0.1 eV, or by 0.3 for an early metal's d and 0.7 for a metal's p."}, "notes": ["Our DFT code projects the states on free atoms' orbitals, made orthogonal by Löwdin's method, and our own script averages over energy, so counts and shares are approximate.", "A shell's centre is the mean energy of the middle 80% of its filled states, over all its element's atoms, and its marks are the means around their 10% and 90% points. Its count includes its share of the bonds, so a formally empty shell has one too.", "Energies are from the valence-band top, and states are counted down to −12 eV, or −17 for Cs 5p, Lu 5d and Cl 3p. A shell may have gaps between its marks, so its centre is a mean and needn't be a level. Weight in a distant band can pull a mark far out, and the centre too.", "The shares of the highest filled and the lowest empty state are means over any states that are degenerate with them. Those within 0.3 eV can differ, since a flatter band nearby can outweigh that state.", "The rest of the states lies in shells that aren't named, such as most elements' outer s, or in no orbital, as between the atoms. Most metals' empty p shells aren't projected on, so their neighbours' counts and shares take in part of that weight.", "The empty d shell of Cs isn't projected on, so the other atoms' shares take in part of that weight.", "The d shell of Lu is wide enough to take in part of the neighbours' states, so its weight in the filled states can be too high.", "r²SCAN puts Lu's filled 4f levels too high, so their centre is too shallow.", "These states are calculated without spin–orbit coupling, which would split Cs 5p and Lu 4f.", "The remaining notes are on the crystal's structure and ground state.", "The gap of a halide in r²SCAN+rVV10 is typically 25 to 35% too narrow, by our tests."], "values": {"filled_shells": {"Cs 5p": {"electrons_per_atom": 6.0, "centre_eV": -5.74, "lower_mark_eV": -5.8, "upper_mark_eV": -5.5}, "Lu 5d": {"electrons_per_atom": 1.8, "centre_eV": null, "lower_mark_eV": null, "upper_mark_eV": -0.8}, "Lu 4f": {"electrons_per_atom": 14.0, "centre_eV": -2.44, "lower_mark_eV": -2.5, "upper_mark_eV": -2.2}, "Cl 3p": {"electrons_per_atom": 5.5, "centre_eV": -1.1, "lower_mark_eV": -2.4, "upper_mark_eV": -0.2}}, "shares_within_0.3_eV_of_the_valence_band_top_percent": {"Cl 3p": 96, "Lu 4f": 2, "Lu 5d": 1, "the rest": 1}, "shares_within_0.3_eV_of_the_conduction_band_bottom_percent": {"Lu 5d": 75, "Cl 3p": 15, "the rest": 11}, "shares_of_the_highest_filled_state_percent": {"Cl 3p": 99}, "shares_of_the_lowest_empty_state_percent": {"Lu 5d": 72, "Cl 3p": 15, "the rest": 13}}, "structure": {"cell": {"a": 12.796, "c": 18.019}, "sites": [["Cs", "18e", 0.3387, 0, 0.25], ["Lu", "12c", 0, 0, 0.1491], ["Cl", "18e", 0.8456, 0, 0.25], ["Cl", "36f", 0.0052, 0.1758, 0.4142]], "relaxed_in": "r²SCAN+rVV10", "starting_structure": "a calculated one from the Open Quantum Materials Database"}, "ground_state": {"method": "r²SCAN+rVV10", "program": "our DFT code", "energy_above_hull_meV_per_atom": 0, "magnetic_order": "none"}, "notes_on_the_results": {"notes": ["Part of Lu 5d lies far down, among the s bands, which pull its lower mark down to −13.4 eV, and can pull its centre too, which comes out at −3.68 eV, so neither is given as a value.", "The highest energy at which Cs 5p holds most of the states is −5.64 eV, and the next band begins 2.45 eV above that."]}, "run_times": {"this_property": ["Our DFT code, r²SCAN+rVV10 single point with density of states (28 atoms, 3×3×3 k-mesh, 6×6×6 k-mesh for the density of states): 54 s on 16 vCPUs (AMD EPYC)."]}}